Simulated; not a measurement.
{"formula": "Mg2Cu3In", "space_group": "P6_3/mmc", "property": "relaxed structure and formation energy", "method": {"name": "r²SCAN", "program": "dft", "known_error": "On alloys and other crystals with few anions or none in our tests, it missed measured formation enthalpies by 0.05 eV per atom and volumes by 1.5% on average. Its competing phases and elements may have used any of our builds. Put on one zero, their energies agreed within 0.13 meV per atom in nine of ten, but about one magnetic run in fifty ended in another state."}, "notes": ["A learned potential took the relaxation's first steps, and DFT finished it. No distortion of lower symmetry was looked for, except any that an order of spins or orbitals brings, so the crystal may be unstable against one.", "The hull is built from a list of measured and predicted phases of these elements, in the same method. Most of those were relaxed by a learned potential and then loosely by DFT, which in a few left the potential's cell as it was.", "In our tests the cohesive energies of 22 transition metals missed by 0.4 eV per atom on average, and a compound carries its elements' errors in proportion.", "The states at the Fermi level are averaged over about 0.1 eV.", "The formation energy is relative to hcp Mg, fcc Cu and tetragonal In.", "Our list of phases has no other structure of this formula, so none was compared."], "structure": {"cell": {"a": 5.172, "c": 8.28}, "sites": [["Mg", "4f", "1/3", "2/3", 0.0661], ["Cu", "6h", 0.8237, 0.6474, 0.25], ["In", "2a", 0, 0, 0]], "relaxed_in": "r²SCAN", "before_relaxation": {"source": "a guess, made by putting other elements into another crystal's structure, and relaxing or resizing it with learned potentials", "space_group": "P6_3/mmc", "cell": {"a": 5.143, "c": 8.38}, "sites": [["Mg", "4f", "1/3", "2/3", 0.0676], ["Cu", "6h", 0.8248, 0.6496, 0.25], ["In", "2a", 0, 0, 0]]}}, "values": {"formation_energy_eV_per_atom": -0.133, "energy_above_hull_meV_per_atom": 0, "cohesive_energy_eV_per_atom": 3.05, "band_gap_eV": 0.0, "states_at_fermi_level_per_eV_per_atom": 0.26, "unenhanced_sommerfeld_coefficient_mJ_per_K2_per_mol_of_atoms": 0.61, "density_g_per_cm3": 6.13, "volume_Å3_per_atom": 15.98, "magnetic_order": "none", "dimensions_of_bonding": 3, "is_polar": false, "nearest_neighbours_Å": {"Cu–Cu": 2.44, "Cu–In": 2.6, "Mg–Cu": 2.97}, "neighbours": {"Mg": "9 Cu (3 at 2.97 and 6 at 3.00 Å), 3 In at 3.04 Å and 4 Mg (1 at 3.05 and 3 at 3.18 Å)", "Cu": "4 Cu (2 at 2.44 and 2 at 2.74 Å), 2 In at 2.60 Å and 6 Mg (2 at 2.97 and 4 at 3.00 Å) [icosahedron]", "In": "6 Cu at 2.60 Å and 6 Mg at 3.04 Å [icosahedron]"}, "lowest_mixture_of_other_formulas": [{"formula": "MgCu2", "space_group": "Fd-3m", "share_of_atoms": 0.5, "formation_energy_eV_per_atom": -0.126, "structure_is_from": "the Materials Project"}, {"formula": "MgIn", "space_group": "P4/mmm", "share_of_atoms": 0.25, "formation_energy_eV_per_atom": -0.136, "structure_is_from": "the Materials Project"}, {"formula": "MgCu4In", "space_group": "F-43m", "share_of_atoms": 0.25, "formation_energy_eV_per_atom": -0.121, "structure_is_from": "the Materials Project"}], "energy_above_that_mixture_meV_per_atom": -6}, "notes_on_the_results": {"notes": ["The relaxed crystal is itself among the listed phases, one built by analogy with a form of Mg₂Cu₃Al.", "No lower state came from starting with parallel spins."]}, "run_times": {"relaxation_and_ground_state": ["The learned potential PET-MAD, first guess at the structure, which DFT may not use (12 atoms): 12 s on 4 vCPUs (AMD EPYC).", "r²SCAN single point, 5 runs (12 atoms): from 11 s (245 k-points, light settings) to 23 s (600 k-points) on 4 vCPUs (AMD EPYC), summing to 80 s.", "r²SCAN relaxation, 2 runs (12 atoms): 10 s (320 k-points, 7 steps) and 14 s (600 k-points, 5 steps) on 16 vCPUs (AMD EPYC).", "r²SCAN single point with band energies (12 atoms, 320 k-points, bands at 125 k-points): 11 s on 16 vCPUs (AMD EPYC).", "Together these used 15 vCPU-minutes."]}}